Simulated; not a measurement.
{"formula": "Sc3Zr2Al", "space_group": "Cmmm", "property": "plasma frequency and Fermi velocity", "method": {"name": "r²SCAN", "program": "The DFT code and BoltzTraP2 26.3.1", "known_error": "In our tests on 28 metals, its plasma frequencies missed the measured ones by 13% in the median and were mostly too high, most of all in the magnets Fe and FeSn, at 1.7 and 2.6 times the measured."}, "notes": ["BoltzTraP2 interpolated the bands from 650 irreducible k-points. The sums over the Fermi surface are at 300 K, without spin–orbit coupling. The plasma frequency is Drude's, unscreened. All electrons are taken to have one mean free path λ, which isn't calculated. Correlations that make electrons heavier are left out.", "These are the figures of the magnetic order that is given, and can change much with that order."], "caution": "The crystal's structure or ground state is in some doubt; see the notes after the results.", "values": {"plasma_frequency_eV": 2.56, "rms_fermi_velocity_1e5_m_per_s": 2.7, "resistivity_times_mean_free_path_1e-16_ohm_m2": 21.8, "lowest_plasma_frequency_eV": 2.32, "highest_plasma_frequency_eV": 2.67, "resistivity_times_mean_free_path_along_best_axis_1e-16_ohm_m2": 20.3, "resistivity_times_mean_free_path_along_worst_axis_1e-16_ohm_m2": 25.2, "spin_polarisation_of_current_percent": 15}, "structure": {"cell": {"a": 4.392, "b": 13.407, "c": 4.558}, "sites": [["Sc", "2a", 0, 0, 0], ["Sc", "4i", 0, 0.3314, 0], ["Zr", "4j", 0, 0.1641, 0.5], ["Al", "2c", 0.5, 0, 0.5]], "relaxed_in": "r²SCAN", "starting_structure": "a calculated one from the Alexandria database"}, "ground_state": {"method": "r²SCAN", "program": "dft", "energy_above_hull_meV_per_atom": 53, "magnetic_order": "ferromagnetic"}, "notes_on_the_results": {"notes": ["The plasma frequency is 2.67 eV along c, 2.66 along b and 2.32 along a, with a root mean square of 2.56.", "The resistivity times λ is 20.3 × 10⁻¹⁶ Ω m² along c, 20.6 along b and 25.2 along a, with a harmonic mean of 21.8.", "The mean plasma frequency is 1.93 eV for the majority spin and 1.67 eV for the minority spin, which add in squares. In these sums the two spins have 0.50 and 0.27 states per eV and atom, with root-mean-square velocities of 2.53 and 2.99 × 10⁵ m/s. With one relaxation time, the current's spin polarisation is 15%, in favour of the majority spin.", "The remaining notes are on the crystal's structure and ground state.", "DFT often gives a metal weak moments that the real one lacks, so this one's may not be real."]}, "run_times": {"this_property": ["r²SCAN single point with band energies, 5 runs (6 atoms, 672 k-points, spin-polarised): from 11 s (bands at 261 k-points) to 19 s (bands at 102 k-points) on 16 vCPUs (AMD EPYC), summing to 84 s.", "BoltzTraP2, band interpolation and Boltzmann transport, 3 runs (6 atoms, 12 bands): from 4 s (102 irreducible k-points) to 6 s (650 irreducible k-points) on 4 vCPUs (AMD EPYC), summing to 15 s.", "Together these used 23 vCPU-minutes."]}}